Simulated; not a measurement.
{"formula": "Ba2HCl3", "space_group": "Ibam", "property": "effective masses", "method": {"name": "r²SCAN+rVV10 without spin–orbit coupling or phonons, as the bare bands' conductivity masses, averaged over each edge's carriers at 300 K", "program": "The DFT code and BoltzTraP2 26.3.1", "known_error": "We have no test on bands as narrow as its holes', whose masses depend strongly on the functional, and whose real carriers often hop as small polarons, while in our tests the electrons' masses of 12 semiconductors were 8% off HSE06's."}, "notes": ["A carrier's mass is the harmonic mean over directions.", "The distance to the next band is the least at one k-point, among the states within 0.1 eV of the edge.", "Coordinates of k are in the reciprocal axes of the conventional cell.", "The remaining notes are on the crystal's structure and ground state.", "The gap of a halide in r²SCAN+rVV10 is typically 25 to 35% too narrow, by our tests."], "values": {"electron_mass_mₑ": 1.1, "electron_masses_by_direction_mₑ": {"along a": 0.6, "along c": 1.0, "along b": 5.8}, "electron_density_of_states_mass_mₑ": 1.7, "effective_density_of_conduction_states_at_300_K_per_cm3": 5.8e+19, "conduction_bottom_at": "near k = (0, 0.17, 0)", "distance_to_the_next_conduction_band_eV": 0.24, "hole_mass_mₑ": 5.2, "hole_masses_by_direction_mₑ": {"along a": 2.3, "along c": 8.8, "along b": 32}, "hole_density_of_states_mass_mₑ": 8.0, "effective_density_of_valence_states_at_300_K_per_cm3": 5.7e+20, "valence_top_at": "zone-boundary point k = (0.5, 0.5, 0)", "distance_to_the_next_valence_band_eV": 0.03}, "structure": {"cell": {"a": 6.624, "b": 15.077, "c": 6.449}, "sites": [["Ba", "8j", 0.2166, 0.1138, 0], ["H", "4a", 0, 0, 0.25], ["Cl", "4b", 0.5, 0, 0.25], ["Cl", "8j", 0.2354, 0.8205, 0]], "relaxed_in": "r²SCAN+rVV10", "starting_structure": "a calculated one from the Alexandria database"}, "ground_state": {"method": "r²SCAN+rVV10", "program": "dft", "energy_above_hull_meV_per_atom": 58, "magnetic_order": "none"}, "run_times": {"this_property": ["r²SCAN+rVV10 single point with band energies, 5 runs (12 atoms, 32 k-points): from 9 s (bands at 34 k-points) to 23 s (bands at 320 k-points) on 16 vCPUs, summing to 71 s.", "r²SCAN+rVV10 single point with band energies, 2 runs (12 atoms, 32 k-points): 11 s (bands at 4 k-points) and 12 s (bands at 2 k-points) on 4 vCPUs (Intel Xeon).", "BoltzTraP2, band interpolation and Boltzmann transport (12 atoms, 4 bands, 465 irreducible k-points): 8 s on 4 vCPUs (AMD EPYC).", "Together these used 21 vCPU-minutes."]}}